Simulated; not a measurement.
{"formula": "AlAs", "space_group": "F-43m", "property": "an insulator's optical gap, which is its quasiparticle gap less the exciton's binding", "method": {"name": "G₀W₀ with the Wannier–Mott model, starting from the crystal as relaxed in r²SCAN", "program": "dft", "as_run": ["Optical gap by G₀W₀, with the Wannier–Mott model in place of the Bethe–Salpeter equation, in the DFT code, from r²SCAN's states on its structure from r²SCAN. Spin–orbit coupling, phonons and the ions' screening are left out."], "by_quantity": ["optical gap: G₀W₀ and the Wannier–Mott model, for the lowest exciton, which may be dark or indirect; estimated for the indirect exciton, with the direct one at 3.17 eV, and with the binding by the Wannier–Mott model"], "in_general": "The lowest singlet exciton's binding energy is taken off G₀W₀'s gap from r²SCAN, which copper can make 1 eV too low. Spin–orbit coupling, phonons and the ions' screening are left out. The result missed 45 measured optical gaps above 3 eV by 0.4 eV on average, against HSE06's 0.8. It was 0.3 eV too high in d⁰ and f⁰ oxides under 5 eV, probably partly because our basis is incomplete, and averaged 0.3 too low above 5 eV. The DFT code calculates the quasiparticle levels and solves the equation. Our own scripts extrapolate both in k-points and basis, subtract the binding from the gap, and use the Wannier–Mott formula for an exciton that is too wide.", "caveats": ["No parameter was fitted to measurement, but r²SCAN is G₀W₀'s usual start here because it came nearest to measured gaps in tests, which may have included this crystal."]}, "notes": ["Optical gap by G₀W₀, with the Wannier–Mott model in place of the Bethe–Salpeter equation, in the DFT code, from r²SCAN's states on its structure from r²SCAN. Spin–orbit coupling, phonons and the ions' screening are left out."], "structure": {"cell": {"a": 5.678}, "sites": [["Al", "4a", 0, 0, 0], ["As", "4c", 0.25, 0.25, 0.25]], "relaxed_in": "r²SCAN", "starting_structure": "a measured one from the Crystallography Open Database"}, "values": {"optical_gap_by_G₀W₀_and_the_Wannier–Mott_model_in_eV": "2.43 (estimated for the indirect exciton, with the direct one at 3.17 eV, and with the binding by the Wannier–Mott model)", "energy_of_the_lowest_direct_exciton_by_G₀W₀_and_the_Wannier–Mott_model_in_eV": 3.17, "excess_of_the_least_direct_gap_over_the_band_gap_by_G₀W₀_before_the_exciton_in_eV": 0.74, "binding_energy_of_the_exciton_that_the_optical_gap_counts_in_eV": "0.02 (by the Wannier–Mott model)", "band_gap_by_G₀W₀_before_the_exciton_in_eV": 2.45, "is_found_to_have_a_dark_or_weak_lowest_exciton_with_no_bright_line_within_0.4_eV_(counted_as_no_if_its_brightness_isn't_calculated)": false}, "notes_on_the_results": {"notes": ["Band gap by G₀W₀: 2.45 eV, indirect, from Γ to X. The least direct gap is 3.19 eV, at Γ.", "The bands' curvature at r²SCAN's least direct gap suggests an exciton with a radius of 49 Å, too wide for the equation's k-meshes, so the equation wasn't tried. The Wannier–Mott model stands in, with r²SCAN's masses and an electronic permittivity of 8.21 by perturbation theory. It gives a binding energy of 0.02 eV. The exciton's brightness isn't calculated.", "Optical gap: 2.43 eV, with a numerical error of about 0.06 eV. That is an estimate of the indirect exciton's energy. Only the direct exciton is calculated, which lies at 3.17 eV, and the indirect one is taken to be bound as strongly. Light makes an indirect exciton only with a phonon, so absorption begins weakly."], "on_the_method": {"caveats": ["The bands' curvature at r²SCAN's least direct gap suggests an exciton with a radius of 49 Å, too wide for the equation's k-meshes, so the equation wasn't tried. The Wannier–Mott model stands in, with r²SCAN's masses and an electronic permittivity of 8.21 by perturbation theory. It gives a binding energy of 0.02 eV.", "Optical gap: 2.43 eV, with a numerical error of about 0.06 eV. That is an estimate of the indirect exciton's energy."], "uncertainty_of_the_calculation": {"optical gap": "0.06 eV"}}}, "run_times": {"this_calculation": ["G₀W₀@r²SCAN quasiparticle energies with their ground state, 7 runs (2 atoms): from 2 s (2×2×2 k-mesh, 113 bands, 100 eV screening cutoff) to 2.2 min (8×8×8 k-mesh, 113 bands, 100 eV screening cutoff) on 4 vCPUs (Intel Xeon), summing to 5.6 min.", "r²SCAN single point with band energies, 3 runs (2 atoms): from 1 s (6×6×6 k-mesh, bands at 9 k-points) to 2 s (9×9×9 k-mesh, bands at 53 k-points) on 4 vCPUs (Intel Xeon), summing to 5 s.", "r²SCAN DFPT permittivity and Born charges with their ground state (2 atoms, 8×8×8 k-mesh, 8×8×8 k-mesh for the field's response in a reduced basis, 12×12×12 k-mesh for the sum of the electric susceptibility): 37 s on 4 vCPUs (Intel Xeon).", "Together these used 25 vCPU-minutes."]}}